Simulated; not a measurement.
{"formula": "RuB2", "space_group": "Pmmn", "property": "vacancy", "of": {"defect": "Ru vacancy", "charge": 0}, "method": {"name": "r²SCAN supercell, relaxed in a fixed cell", "program": "dft", "known_error": "In 25 pure metals the vacancy's energy was 0.3 eV from the measured one on average and up to 1.1 eV off; no alloy or metallic compound was checked, and of magnetic compounds only two oxides, whose O vacancies were 0.3 and 0.9 eV too high."}, "notes": ["It is in a supercell of 72 atoms that repeats every 9.3 Å.", "In the compound the chemical potential of Ru is at most its element's, and wherever it is lower, the vacancy costs less by as much."], "caution": "The crystal's structure or ground state is in some doubt; see the notes after the results.", "values": {"formation_energy_with_its_atom_put_in_its_element_eV": 3.89, "the_same_with_no_atom_moved_eV": 4.67, "element_as": "hcp Ru (space group P6_3/mmc)", "change_of_net_moment_muB": 0.0}, "structure": {"origin_choice": 2, "cell": {"a": 2.867, "b": 4.644, "c": 4.038}, "sites": [["Ru", "2a", 0.25, 0.25, 0.1532], ["B", "4e", 0.25, 0.054, 0.6374]], "relaxed_in": "r²SCAN", "starting_structure": "a measured one from the Crystallography Open Database"}, "ground_state": {"method": "r²SCAN", "program": "dft", "energy_above_hull_meV_per_atom": 0, "magnetic_order": "none"}, "notes_on_the_results": {"notes": ["Relaxing moves the nearest atoms: 8 B by 0.10 Å inwards on average.", "A learned potential (PET-OMat) gave DFT its first guess, and found no other low minimum by pushing the atoms around this vacancy.", "The remaining notes are on the crystal's structure and ground state.", "Learned potentials relaxed some other structures of this formula and put them higher, and DFT didn't calculate them, so one may still be lower."]}, "run_times": {"this_property": ["The learned potential PET-OMat, relaxations of a supercell with a vacancy (71 atoms, 1 defect position): 28 s on 16 vCPUs (AMD EPYC).", "r²SCAN relaxation in a fixed cell, 2 runs (3×3×3 k-mesh): 65 s (72 atoms, 4 steps) and 2.2 min (71 atoms, 6 steps) on 16 vCPUs (AMD EPYC).", "r²SCAN single point, 4 runs (71 atoms): from 29 s (3×3×3 k-mesh) to 1.7 min (240 k-points) on 16 vCPUs (AMD EPYC), summing to 5.2 min.", "r²SCAN single point, 2 runs (6 atoms): 2 s (324 k-points) and 9 s (2,880 k-points) on 4 vCPUs (AMD EPYC).", "Together these used 2.4 vCPU-hours.", "Its runs, timed or not, include those on the perfect crystal, but not any shared ones behind its element's energy."]}}